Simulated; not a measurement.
{"formula": "Ca2Rh", "space_group": "I4/mmm", "property": "optical response and colour of a metal", "method": {"name": "r²SCAN+rVV10", "program": "dft", "known_error": "In our tests on 21 metals, its reflectance near 633 nm missed the measured one by 4 percentage points in the median, but by 19 to 28 in copper, TiN and AuAl₂, and in an earlier test by 38 in VN."}, "notes": ["The spectrum is that of independent particles, without local fields or spin–orbit coupling. The free electrons' damping isn't calculated, but taken as 0.1 eV. The transitions between bands are smeared by 0.1 eV, and their lifetimes, which would smooth peaks and dips, are left out.", "A reflectance is a flat surface's at normal incidence, and the colour is that of its mirror reflection in daylight. They and ε are means over polarisations. The film is free-standing and has that mean ε, and the sunlight is AM1.5G. The sphere is far smaller than the wavelength, and a value for a range is a mean over photon energy. The dip is the lowest clear local minimum from 390 to 750 nm, and its place is only rough.", "Local fields would change ε most for light polarised perpendicular to its layers.", "The lowest plasmon is taken as the first energy at which ε₁ rises through zero with an ε₂ under 2, or under 5 if that zero is sharp. The strongest peak of energy loss can lie far higher. Over 8 eV ε₁ often grazes zero, so the plasmon can be many eV wide, and another zero could have counted. Its energy hasn't been tested against measurement."], "caution": "The crystal's structure or ground state is in some doubt; see the notes after the results.", "values": {"unscreened_plasma_energy_of_free_electrons_eV": 4.91, "polarisation_of_plasmon_and_onset": "none, as they are those of the mean ε", "lowest_plasmon_eV": 10.27, "interband_onset_eV": null, "reflectance_percent": {"450 nm": 53, "550 nm": 53, "633 nm": 58, "650 nm": 59}, "permittivity_at_633_nm": {"ε1": -5.2, "ε2": 7.3}, "dip_in_reflectance": {"wavelength_nm": 520, "reflectance_percent": 51}, "interband_ε2": {"0.5 eV": 23, "0.75 eV": 27, "1 eV": 20, "1.25 eV": 15, "1.5 eV": 15, "2 eV": 7.0, "3 eV": 3.9, "5 eV": 4.7}, "plasmonic_quality_−ε1/ε2_at_633_nm": 0.72, "colour_CIELAB": {"L*": 78, "a*": 3, "b*": 1, "C*": 3}, "sunlight_absorbed_by_an_opaque_piece_percent": 37, "daylight_through_a_10_nm_film_percent": 46, "width_of_hyperbolic_range_eV": 0.0, "absorption_of_a_small_sphere_in_water_um2_per_um3": {"400 to 700 nm": 42, "700 to 1350 nm": 8.3}, "mean_interband_ε2_from_800_to_2500_nm": 20}, "structure": {"cell": {"a": 3.441, "c": 13.415}, "sites": [["Ca", "4e", 0, 0, 0.3775], ["Rh", "2a", 0, 0, 0]], "relaxed_in": "r²SCAN+rVV10", "starting_structure": "a calculated one from the Alexandria database"}, "ground_state": {"method": "r²SCAN+rVV10", "program": "dft", "energy_above_hull_meV_per_atom": 40, "magnetic_order": "none"}, "notes_on_the_results": {"notes": ["The mean ε₁ first rises through zero at 3.72 eV, but with an ε₂ of 3.1 that is too damped to count as a plasmon. With such a loss a zero counts only if its width is under a fifth of its energy, and this one's width is 2.14 eV. The lowest zero that is sharp, or has little loss, is the plasmon at 10.27 eV.", "Up to 8 eV, the mean ε₂ of the transitions between bands has a local peak of 6.6 at 5.7 eV. It is already over 1 at 0.3 eV, the lowest energy that is looked at, so no onset is given. A clear window, in which it stays under 1 just above the plasmon, is looked for only where the plasmon lies under 5 eV.", "At 633 nm, by axis, ε is −8.3 + 6.8i across c and 0.93 + 8.2i along c. Depending on the polarisation, it reflects 68% across c and 37% along c, a contrast of 32 points by the unrounded values.", "Between 0.5 and 5 eV, a small sphere of it in water absorbs with its most prominent peak at 3.11 eV, where its cross-section for each volume is 74 μm² per μm³ and ε is −2.6 + 3.5i for the polarisation that absorbs most. The sphere's plasmon needs ε₁ near −3.5 and a small ε₂.", "From 1.86 eV to 2.27 eV, ε₁ is negative for one polarisation and positive for another, and that is the widest of several such stretches. But to count as hyperbolic it has to be larger in size than ε₂ in both, and no such range is 0.05 eV wide. Within that stretch it comes nearest at 2.00 eV, where ε is −7.6 + 6.6i across c and 1.1 + 8.8i along c.", "The remaining notes are on the crystal's structure and ground state.", "Another structure of this formula, one from Alexandria in space group I4/mcm, lies 23 meV per atom below the crystal."]}, "run_times": {"this_property": ["r²SCAN+rVV10 single point with independent-particle optics (3 atoms, 800 k-points, 400-point k-mesh for the optics, 58 bands, k·p interpolation between the k-points): 53 s on 4 vCPUs (Intel Xeon)."]}}